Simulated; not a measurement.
{"formula": "RbLiSO4", "space_group": "P2_1/c", "property": "electric field gradients and quadrupole couplings", "method": {"name": "r²SCAN", "program": "dft", "known_error": "In our tests on 74 crystals, 83 quadrupole couplings of various elements lay typically 10% from the measured ones, and within 25% four times in five, though small ones can be far off."}, "notes": ["The gradients are for atoms at rest. Vzz is the tensor's principal value of largest size. A coupling is the size of eQVzz/h, for the isotope's tabulated quadrupole moment Q (Stone, IAEA, INDC(NDS)-0833, 2021). A site's number counts its element's sites in the structure's order.", "The remaining notes are on the crystal's structure and ground state.", "The gap in r²SCAN is typically 20 to 30% too narrow, by our tests."], "caution": "Some of these results are doubtful; see the notes after them.", "values": {"sites": {"Rb1": {"Vzz_1e21_V_per_m2": 2.77, "asymmetry": 0.86, "isotope": "87Rb", "quadrupole_coupling_size_MHz": 8.93, "highest_NQR_line_MHz": 4.98}, "Rb2": {"Vzz_1e21_V_per_m2": -2.47, "asymmetry": 0.69, "isotope": "87Rb", "quadrupole_coupling_size_MHz": 7.99, "highest_NQR_line_MHz": 4.3}, "Li1": {"Vzz_1e21_V_per_m2": 0.053, "asymmetry": 0.27, "Vzz_axis": "at 13° to its shortest bond (to O)", "isotope": "7Li", "quadrupole_coupling_size_MHz": 0.051, "highest_NQR_line_MHz": 0.026}, "Li2": {"Vzz_1e21_V_per_m2": 0.05, "asymmetry": 0.38, "Vzz_axis": "towards a neighbouring O", "isotope": "7Li", "quadrupole_coupling_size_MHz": 0.048, "highest_NQR_line_MHz": 0.025}, "S1": {"Vzz_1e21_V_per_m2": 0.198, "asymmetry": 0.5, "isotope": "33S", "quadrupole_coupling_size_MHz": 0.333, "highest_NQR_line_MHz": 0.173}, "S2": {"Vzz_1e21_V_per_m2": 0.21, "asymmetry": 0.07, "isotope": "33S", "quadrupole_coupling_size_MHz": 0.352, "highest_NQR_line_MHz": 0.176}, "O1": {"Vzz_1e21_V_per_m2": 13.6, "asymmetry": 0.01, "isotope": "17O", "quadrupole_coupling_size_MHz": 8.39, "highest_NQR_line_MHz": 2.52}, "O2": {"Vzz_1e21_V_per_m2": 13.5, "asymmetry": 0.02, "isotope": "17O", "quadrupole_coupling_size_MHz": 8.34, "highest_NQR_line_MHz": 2.5}, "O3": {"Vzz_1e21_V_per_m2": 13.4, "asymmetry": 0.02, "isotope": "17O", "quadrupole_coupling_size_MHz": 8.3, "highest_NQR_line_MHz": 2.49}, "O4": {"Vzz_1e21_V_per_m2": 13.5, "asymmetry": 0.04, "isotope": "17O", "quadrupole_coupling_size_MHz": 8.35, "highest_NQR_line_MHz": 2.51}, "O5": {"Vzz_1e21_V_per_m2": 13.5, "asymmetry": 0.04, "isotope": "17O", "quadrupole_coupling_size_MHz": 8.35, "highest_NQR_line_MHz": 2.5}, "O6": {"Vzz_1e21_V_per_m2": 13.4, "asymmetry": 0.02, "isotope": "17O", "quadrupole_coupling_size_MHz": 8.3, "highest_NQR_line_MHz": 2.49}, "O7": {"Vzz_1e21_V_per_m2": 13.5, "asymmetry": 0.01, "isotope": "17O", "quadrupole_coupling_size_MHz": 8.35, "highest_NQR_line_MHz": 2.5}, "O8": {"Vzz_1e21_V_per_m2": 13.5, "asymmetry": 0.01, "isotope": "17O", "quadrupole_coupling_size_MHz": 8.37, "highest_NQR_line_MHz": 2.51}}}, "structure": {"cell": {"a": 9.087, "b": 5.285, "c": 17.506, "beta": 90.08}, "sites": [["Rb", "4e", 0.2303, 0.248, 0.2514], ["Rb", "4e", 0.2694, 0.2383, 0.0013], ["Li", "4e", 0.0867, 0.7439, 0.9085], ["Li", "4e", 0.413, 0.746, 0.6586], ["S", "4e", 0.0799, 0.7456, 0.6015], ["S", "4e", 0.4197, 0.7443, 0.8515], ["O", "4e", 0.044, 0.0816, 0.8741], ["O", "4e", 0.0568, 0.0049, 0.6317], ["O", "4e", 0.0869, 0.7463, 0.0173], ["O", "4e", 0.2192, 0.64, 0.6315], ["O", "4e", 0.2818, 0.6391, 0.8832], ["O", "4e", 0.4098, 0.7484, 0.7674], ["O", "4e", 0.4429, 0.0055, 0.8803], ["O", "4e", 0.4548, 0.0832, 0.6243]], "relaxed_in": "r²SCAN", "starting_structure": "a calculated one from the Materials Project"}, "ground_state": {"method": "r²SCAN", "program": "dft", "energy_above_hull_meV_per_atom": 0, "magnetic_order": "none"}, "notes_on_the_results": {"notes": ["Where the asymmetry is near 1, Vzz's sign and axis say little."]}, "run_times": {"this_property": ["r²SCAN single point with electric field gradients (56 atoms, 60 k-points): 27 s on 16 vCPUs (AMD EPYC)."]}}